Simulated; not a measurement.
{"formula": "FePd2Ag", "space_group": "R3m", "property": "magnetic ground state among collinear orders", "method": {"name": "r²SCAN", "program": "dft", "known_error": "On metals of V to Ni other than oxides and halides in our tests, it told rightly whether a magnet has a net moment or is an antiferromagnet in 82 of 96, made strong magnets' net moments 14% too large on average, and gave moments to 13 of 22 that have no magnetic order. Its competing phases and elements may have used any of our builds. Put on one zero, their energies agreed within 0.13 meV per atom in nine of ten, but about one magnetic run in fifty ended in another state."}, "notes": ["The moments are spins alone, and a site's is that within a sphere whose radius is about 0.4 of its atom's shortest bond.", "A label such as Pd1 counts that element's sites, in the structure's order.", "Moments that are too large can reverse the polarisation's sign, as they do in iron.", "r²SCAN puts the magnetic metals Cr, Fe and Co too low in energy beside many of their compounds, so one that has been made can seem unstable, most of all where that element is among its competing phases.", "In our tests r²SCAN made most magnetic metals' net moments too large, a few by over half. A weak moment can be several times too large, and even a large one may not be real."], "caution": "Some of these results are doubtful; see the notes after them.", "structure": {"cell": {"a": 2.785, "c": 26.705}, "sites": [["Fe", "3a", 0, 0, 0], ["Pd", "3a", 0, 0, 0.4103], ["Pd", "3a", 0, 0, 0.5896], ["Ag", "3a", 0, 0, 0.1668]], "relaxed_in": "r²SCAN", "starting_structure": "a calculated one from the Alexandria database"}, "values": {"magnetic_order": "ferromagnetic", "kind_of_order_is_decided_in_this_method": false, "net_moment_μB_per_formula_unit": 3.72, "magnetisation_T": 0.72, "site_moments_μB": {"Fe": 3.31, "Pd1": 0.26, "Pd2": 0.25}, "spin_polarisation_at_fermi_level_percent": -52, "list_of_orders": [{"order": "spins opposed in none of the Fe–Fe pairs at 2.79 Å and half at 9.04 Å", "energy_meV_per_magnetic_atom": -4.1}, {"order": "spins opposed in none of the Fe–Fe pairs at 2.79 Å and all at 9.04 Å", "energy_meV_per_magnetic_atom": -2.5}, {"order": "parallel spins", "energy_meV_per_magnetic_atom": 0}, {"order": "spins opposed in 1/3 of the Fe–Fe pairs at 2.79 Å and 5/6 at 9.04 Å", "energy_meV_per_magnetic_atom": 101}]}, "ground_state": {"method": "r²SCAN", "program": "dft", "energy_above_hull_meV_per_atom": 56}, "notes_on_the_results": {"notes": ["By their coarse meshes of k-points, the list's energies can be several meV off.", "The polarisation is averaged over about 0.1 eV, and is negative since it favours the minority spin.", "The magnetic order is undecided, since the lowest states are too close to rank with confidence. One of them has opposed spins and no net moment, and the values are for another.", "This is the lowest state found from nine collinear starts. The list's distances and energies, per Fe, are from rougher runs with fewer k-points, on the structure relaxed from parallel spins. With the full k-points, and relaxed only where that promised a gain, the best other state lies 1.4 meV per Fe higher. The list leaves out further states, from +108 up."]}}